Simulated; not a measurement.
{"formula": "WTe3O12", "space_group": "P2", "property": "piezoelectric response", "method": {"name": "r²SCAN, from the Berry phases and stresses of strained cells, the Born charges and the vibrations at Γ, at 0 K", "program": "dft", "known_error": "In our tests of r²SCAN on three crystals like wurtzite, d₃₃ was 2 to 20% from the measured one, and a soft crystal's coefficients, or those whose electrons' and atoms' parts largely cancel, can be much further off."}, "notes": ["The coefficients are the independent ones of one domain, in Voigt's notation, with x along a and y in the plane of a and b. e is for a held strain, and d for a free crystal. Both change sign in the inverted crystal.", "The values leave out spin–orbit coupling.", "The remaining notes are on the crystal's structure and ground state.", "The gap in r²SCAN is typically 20 to 30% too narrow, by our tests."], "structure": {"cell": {"a": 4.89, "b": 8.403, "c": 5.17, "beta": 92.93}, "sites": [["W", "1a", 0, 0, 0], ["Te", "1b", 0, 0.1882, 0.5], ["Te", "1c", 0.5, 0.6809, 0], ["Te", "1d", 0.5, 0.4995, 0.5], ["O", "2e", 0.2027, 0.1638, 0.1957], ["O", "2e", 0.2094, 0.0283, 0.696], ["O", "2e", 0.2535, 0.3472, 0.6345], ["O", "2e", 0.2573, 0.8445, 0.1041], ["O", "2e", 0.285, 0.5204, 0.177], ["O", "2e", 0.2918, 0.6657, 0.675]], "relaxed_in": "r²SCAN", "starting_structure": "a calculated one from the Alexandria database"}, "values": {"largest_longitudinal_e_C_per_m2": 0.26, "largest_longitudinal_d_pC_per_N": 3.6, "largest_shear_d_pC_per_N": 9.2, "size_of_hydrostatic_d_pC_per_N": 0.1, "largest_longitudinal_g_mV_m_per_N": 41.4, "largest_thickness_coupling_k2_percent": 0.8, "largest_shear_thickness_coupling_k2_percent": 3.6, "largest_clamped_film_e31f_C_per_m2": 0.42, "largest_harvesting_figure_GPa": 2.1, "e_C_per_m2": {"e14": -0.02, "e16": -0.33, "e21": -0.01, "e22": -0.03, "e23": 0.0, "e25": -0.01, "e34": -0.11, "e36": 0.07}, "d_pC_per_N": {"d14": -2.0, "d16": -9.2, "d21": 0.0, "d22": -0.2, "d23": 0.1, "d25": -0.8, "d34": -1.7, "d36": 1.4}, "elastic_constants_GPa": {"C11": 89.4, "C12": 54.0, "C13": 25.5, "C22": 198, "C23": 103, "C33": 199, "C44": 56.0, "C55": 18.9, "C66": 37.6, "C15": -0.3, "C25": -6.3, "C35": -1.3, "C46": -9.9}}, "ground_state": {"method": "r²SCAN", "program": "dft", "energy_above_hull_meV_per_atom": 73, "magnetic_order": "none"}, "notes_on_the_results": {"notes": ["The longitudinal e is largest in size along (x, y, z) = (0.81, 0.59, −0.06), at −0.26 C/m². Of that, −0.06 comes from the electrons with the atoms held, and −0.20 from the atoms' shifts, to which the vibration at 710 cm⁻¹ (97% O, by kinetic energy) gives −0.12.", "A plate's most nearly longitudinal thickness vibration has a coupling k² of up to 0.8%, with the plate's normal along (x, y, z) = (0.90, 0.42, −0.06). Along it, the static permittivity with the cell held is 9.0, and the stiffness against stretching is 106 GPa. A shear thickness vibration's k² is up to 3.6%, with the normal along (x, y, z) = (1.00, 0.00, 0.04). Its motion is along (x, y, z) = (0.00, 1.00, 0.00), with an e of 0.32 C/m² in size and a stiffness at zero field of 36.8 GPa. The static permittivity along that normal is 8.5.", "In a film that its substrate holds in the plane, the transverse coefficient e₃₁,f, which is the charge on its faces for a stretch in the plane, is up to 0.42 C/m² in size, with the film's normal along (x, y, z) = (0.88, 0.48, 0.00). With that normal, e₃₁,f is +0.42 C/m² for a stretch along (x, y, z) = (−0.48, 0.88, −0.06), against +0.18 for one across that. Of the +0.42, +0.05 comes from the electrons with the atoms held, and +0.37 from the atoms' shifts, to which the vibration at 710 cm⁻¹ (97% O, by kinetic energy) gives +0.23. The harvesting figure e₃₁,f²/ε is up to 2.1 GPa, with the normal along (x, y, z) = (0.89, 0.46, 0.00), where e₃₁,f is 0.41 C/m² in size and the film's relative permittivity is 9.3.", "In size, the largest longitudinal d is 3.6 pC/N, along (x, y, z) = (0.81, 0.59, 0.07). The largest voltage coefficient g of a plate with electrodes on its faces, which is d over the free crystal's permittivity, both along its normal, is 41.4 mV m/N, along (x, y, z) = (0.84, 0.55, 0.05). The largest shear coefficient of any cut is 9.2 pC/N in size, with the field along a, and the shear in a plane that contains the field. The hydrostatic coefficient, which is the polarisation that an equal pressure on all sides gives, is 0.1 pC/N in size. For a field along the polar axis, in whichever sense gives the larger result, the least of the three principal strain coefficients is −0.3 pC/N. That is no further from zero than its error of 0.8 pC/N, so its sign isn't settled.", "The remaining notes are on the crystal's structure and ground state.", "Another structure of this formula, one from the Materials Project in space group P-1, lies 62 meV per atom below the crystal."]}, "run_times": {"this_property": ["r²SCAN DFPT Γ-point phonons, permittivity and Born charges with their ground state (16 atoms, 72 k-points, further k-points of its own for the field's response): 92 s on 16 vCPUs (Intel Xeon).", "r²SCAN single point with Berry-phase polarisation, 9 runs (16 atoms, 75 k-points): 20 to 38 s each on 4 vCPUs (Intel Xeon), summing to 4.4 min.", "Together these used 42 vCPU-minutes."]}}